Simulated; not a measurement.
{"formula": "Ag3BiF6", "space_group": "P2_1/c", "property": "elastic stiffness", "method": {"name": "r²SCAN, from the stresses under strains of about 1% with the atoms relaxed, at 0 K", "program": "dft", "known_error": "In our tests of r²SCAN on semiconductors and insulators without moments, the bulk modulus was typically 6% from the measured one (167 crystals), and the shear modulus 4%, mostly too high (57)."}, "notes": ["The constants are the independent ones, in Voigt's notation, with x along a and y in the plane of a and b.", "The first three moduli are a polycrystal's, as Hill's means of Reuss's and Voigt's bounds, and they give the sound speeds and the Debye temperature. The hydrostatic bulk modulus is a single crystal's, in the limit of zero pressure. The minimum conductivity is Cahill's estimate of what vibrations alone would carry in the same solid fully disordered, at high temperature, and isn't the crystal's.", "An elastically stable crystal can still have unstable vibrations.", "The values leave out spin–orbit coupling.", "The remaining notes are on the crystal's structure and ground state.", "r²SCAN puts Cu's and Ag's filled d levels too high, so such a compound's gap is typically 1 to 2 eV too narrow, and can close.", "With spin–orbit coupling a gap in r²SCAN is usually too narrow, so it needn't be nearer the real one than the gap without."], "caution": "Some of these results are doubtful; see the notes after them.", "structure": {"cell": {"a": 5.985, "b": 6.284, "c": 9.808, "beta": 120.28}, "sites": [["Ag", "2a", 0, 0, 0], ["Ag", "4e", 0.1993, 0.076, 0.7382], ["Bi", "2d", 0.5, 0, 0.5], ["F", "4e", 0.1308, 0.1731, 0.4415], ["F", "4e", 0.2355, 0.7141, 0.4044], ["F", "4e", 0.4152, 0.0912, 0.2545]], "relaxed_in": "r²SCAN", "starting_structure": "a calculated one from the Alexandria database"}, "values": {"bulk_modulus_GPa": 45.8, "shear_modulus_GPa": 7.2, "young_modulus_GPa": 20.5, "poisson_ratio": 0.43, "elastically_stable": true, "elastic_constants_GPa": {"C11": 63.4, "C12": 64.5, "C13": 37.8, "C22": 83.7, "C23": 43.2, "C33": 50.3, "C44": 7.6, "C55": 7.1, "C66": 8.7, "C15": 3.1, "C25": 3.3, "C35": 8.8, "C46": 0.2}, "density_g_per_cm3": 6.74, "hydrostatic_bulk_modulus_GPa": 37.4, "bulk_modulus_bounds_GPa": [37.4, 54.3], "shear_modulus_bounds_GPa": [6.3, 8.1], "universal_anisotropy_index": 1.9, "bulk_over_shear_modulus": 6.36, "young_moduli_along_x_y_z_GPa": [12.9, 17.1, 19.6], "linear_compressibilities_along_x_y_z_per_TPa": [10.3, -6.82, 23.3], "longitudinal_sound_speed_km_per_s": 2.87, "transverse_sound_speed_km_per_s": 1.03, "mean_sound_speed_km_per_s": 1.17, "debye_temperature_K": 139, "minimum_lattice_thermal_conductivity_W_per_m_K": 0.43}, "ground_state": {"method": "r²SCAN", "program": "dft", "energy_above_hull_meV_per_atom": 55, "magnetic_order": "none"}, "notes_on_the_results": {"notes": ["The crystal is so anisotropic that its polycrystal's bulk modulus, and what follows from that, is only a rough guide."]}, "run_times": {"this_property": ["r²SCAN relaxation in a fixed cell for the elastic constants, 9 runs (20 atoms, 60 k-points): from 9 s (1 step) to 22 s (4 steps) on 16 vCPUs (AMD EPYC), summing to 2.4 min."]}}